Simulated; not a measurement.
{"formula": "Ag6MoF12", "space_group": "R-3", "property": "plasma frequency and Fermi velocity", "method": {"name": "r²SCAN", "program": "The DFT code and BoltzTraP2 26.3.1", "known_error": "In our tests on 28 metals, its plasma frequencies missed the measured ones by 13% in the median and were mostly too high, most of all in the magnets Fe and FeSn, at 1.7 and 2.6 times the measured."}, "notes": ["BoltzTraP2 interpolated the bands from 376 irreducible k-points. The sums over the Fermi surface are at 300 K, without spin–orbit coupling. The plasma frequency is Drude's, unscreened. All electrons are taken to have one mean free path λ, which isn't calculated. Correlations that make electrons heavier are left out.", "These are the figures of the magnetic order that is given, and can change much with that order.", "The remaining notes are on the crystal's structure and ground state.", "Without a U, r²SCAN can turn an insulating oxide or halide with moments into a metal.", "r²SCAN can give a metal moments that are too large, or that the real one lacks, and can choose the wrong order."], "caution": "The crystal's structure or ground state is in some doubt; see the notes after the results.", "structure": {"cell": {"a": 10.235, "c": 9.829}, "sites": [["Ag", "18f", 0.0296, 0.242, 0.6408], ["Mo", "3a", 0, 0, 0], ["F", "18f", 0.0133, 0.2265, 0.3911], ["F", "18f", 0.0536, 0.1744, 0.8942]], "relaxed_in": "r²SCAN", "starting_structure": "a calculated one from the Alexandria database"}, "values": {"plasma_frequency_eV": 0.57, "rms_fermi_velocity_1e5_m_per_s": 0.73, "resistivity_times_mean_free_path_1e-16_ohm_m2": 119, "lowest_plasma_frequency_eV": 0.51, "highest_plasma_frequency_eV": 0.6, "resistivity_times_mean_free_path_along_best_axis_1e-16_ohm_m2": 108, "resistivity_times_mean_free_path_along_worst_axis_1e-16_ohm_m2": 150, "spin_polarisation_of_current_percent": 99}, "ground_state": {"method": "r²SCAN", "program": "dft", "energy_above_hull_meV_per_atom": 61, "magnetic_order": "ferrimagnetic", "kind_of_order_is_decided_in_this_method": false}, "notes_on_the_results": {"notes": ["The plasma frequency is 0.60 eV in the ab plane and 0.51 along c, with a root mean square of 0.57.", "The resistivity times λ is 108 × 10⁻¹⁶ Ω m² in the ab plane and 150 along c, with a harmonic mean of 119.", "The mean plasma frequency is 0.57 eV for the spin of the positive moments and 0.04 eV for the spin of the negative moments, which add in squares. In these sums the two spins have 0.36 and 0.00 states per eV and atom. With one relaxation time, the current's spin polarisation is 99%, in favour of the spin of the positive moments.", "The remaining notes are on the crystal's structure and ground state.", "The magnetic order is undecided, since the lowest states are too close to rank with confidence."]}, "run_times": {"this_property": ["r²SCAN single point with band energies, 5 runs (19 atoms, 8×8×8 k-mesh, spin-polarised): from 50 s (bands at 50 k-points) to 86 s (bands at 320 k-points) on 16 vCPUs (AMD EPYC), summing to 6.0 min.", "BoltzTraP2, band interpolation and Boltzmann transport, 3 runs (19 atoms, 11 bands): from 3 s (50 irreducible k-points) to 4 s (376 irreducible k-points) on 4 vCPUs (AMD EPYC), summing to 10 s.", "Together these used 97 vCPU-minutes."]}}